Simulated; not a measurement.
{"formula": "WMo3Te2Se2S4", "space_group": "P3m1", "property": "phonon spectrum", "method": {"name": "harmonic phonons by finite displacements in r²SCAN+rVV10", "program": "The DFT code for the forces and phonopy 4.13 for the interpolation, with our own scripts for the force constants and sums", "known_error": "In our tests on crystals that r²SCAN makes metals without moments, the entropy at 298 K was typically 2% from the measured one and at worst 13% too low (13 crystals), the highest optical frequency at Γ, without any longitudinal shift, typically 4% and at worst 14% (14), and the zone's boundary wasn't tested."}, "notes": ["The force constants are from frozen waves at 4 distinct wavevectors, on a superlattice that is at least 6 Å across. The softest waves were calculated again with more k-points.", "The electrons are smeared by 0.15 eV, which weakens any anomaly that comes from the Fermi surface.", "The sums over the modes are given whether or not the crystal survives to each temperature, and leave out anharmonicity, thermal expansion and the electrons' part.", "The k-points can move a metal's low modes far: in our tests a denser mesh raised one by half in one metal, and made a large imaginary one real in another.", "An instability that the Fermi surface causes between the calculated wavevectors could be missed, as could a weak one to a uniform strain.", "The Debye temperature is that of a Debye spectrum with the same mean frequency, and can lie far from the usual one, which rests on the sound waves.", "The dispersion's lines are in the reciprocal axes of the conventional cell, and run from Γ up to the wave that doubles the primitive cell. A point with * is interpolated, which is least sure for the lowest branches, and can make a real mode imaginary. On a superlattice under 10 Å across, a low mode with * can be off by half or more, as one was in our test of HfVGe.", "The values leave out spin–orbit coupling."], "caution": "Some of these results are doubtful; see the notes after them.", "structure": {"cell": {"a": 3.286, "c": 26.172}, "sites": [["W", "1a", 0, 0, 0], ["Mo", "1a", 0, 0, 0.4852], ["Mo", "1b", "1/3", "2/3", 0.243], ["Mo", "1b", "1/3", "2/3", 0.7419], ["Te", "1a", 0, 0, 0.6694], ["Te", "1a", 0, 0, 0.8145], ["Se", "1a", 0, 0, 0.1795], ["Se", "1a", 0, 0, 0.3066], ["S", "1b", "1/3", "2/3", 0.0583], ["S", "1b", "1/3", "2/3", 0.4271], ["S", "1b", "1/3", "2/3", 0.5433], ["S", "1b", "1/3", "2/3", 0.9417]], "relaxed_in": "r²SCAN+rVV10", "starting_structure": "a calculated one from the Alexandria database"}, "values": {"has_imaginary_modes": null, "highest_frequency_cm-1": 450, "optical_frequencies_at_gamma_cm-1": [17, 17, 20, 20, 27, 27, 28, 34, 46, 119, 119, 170, 170, 176, 238, 238, 246, 273, 273, 283, 283, 289, 289, 295, 336, 336, 356, 363, 363, 401, 412, 418, 450], "frequencies_at_zone_boundary_cm-1": {"A": [9, 9, 10, 10, 16, 18, 23, 23, 26, 26, 39, 45, 119, 119, 170, 170, 176, 238, 238, 246, 273, 273, 283, 283, 289, 289, 295, 336, 336, 356, 363, 363, 400, 413, 418, 450], "M": [94, 94, 112, 123, 131, 134, 140, 141, 149, 162, 163, 164, 170, 186, 191, 208, 217, 225, 245, 256, 274, 284, 288, 298, 300, 304, 312, 318, 326, 337, 338, 347, 351, 360, 390, 397], "L": [94, 94, 112, 123, 131, 134, 140, 141, 149, 162, 163, 164, 170, 186, 191, 208, 217, 225, 245, 256, 274, 284, 288, 298, 300, 304, 312, 318, 326, 337, 338, 347, 351, 360, 390, 397]}, "dispersion_cm-1": {"(ζ, 0, 0)": {"ζ = 0": [0, 0, 0, 17, 17, 20, 20, 27, 27, 28, 34, 46, 119, 119, 170, 170, 176, 238, 238, 246, 273, 273, 283, 283, 289, 289, 295, 336, 336, 356, 363, 363, 401, 412, 418, 450], "ζ = 1/4*": [66, 78, 83, 85, 85, 86, 93, 100, 101, 120, 122, 131, 152, 156, 165, 178, 196, 226, 241, 252, 281, 283, 287, 294, 298, 300, 311, 328, 330, 342, 348, 352, 383, 398, 405, 409], "ζ = 1/2": [94, 94, 112, 123, 131, 134, 140, 141, 149, 162, 163, 164, 170, 186, 191, 208, 217, 225, 245, 256, 274, 284, 288, 298, 300, 304, 312, 318, 326, 337, 338, 347, 351, 360, 390, 397]}, "(ζ, ζ, 0)": {"ζ = 0": [0, 0, 0, 17, 17, 20, 20, 27, 27, 28, 34, 46, 119, 119, 170, 170, 176, 238, 238, 246, 273, 273, 283, 283, 289, 289, 295, 336, 336, 356, 363, 363, 401, 412, 418, 450], "ζ = 1/3*": [84, 136, 138, 140, 145, 154, 155, 161, 163, 165, 169, 173, 174, 199, 203, 207, 211, 213, 246, 258, 271, 283, 293, 299, 301, 304, 311, 316, 319, 325, 338, 340, 340, 349, 387, 394], "ζ = 1/2": [94, 94, 112, 123, 131, 134, 140, 141, 149, 162, 163, 164, 170, 186, 191, 208, 217, 225, 245, 256, 274, 284, 288, 298, 300, 304, 312, 318, 326, 337, 338, 347, 351, 360, 390, 397]}, "(0, 0, ζ)": {"ζ = 0": [0, 0, 0, 17, 17, 20, 20, 27, 27, 28, 34, 46, 119, 119, 170, 170, 176, 238, 238, 246, 273, 273, 283, 283, 289, 289, 295, 336, 336, 356, 363, 363, 401, 412, 418, 450], "ζ = 1/4*": [5, 5, 8, 14, 14, 21, 21, 24, 27, 27, 37, 46, 119, 119, 170, 170, 176, 238, 238, 246, 273, 273, 283, 283, 289, 289, 295, 336, 336, 356, 363, 363, 401, 413, 418, 450], "ζ = 1/2": [9, 9, 10, 10, 16, 18, 23, 23, 26, 26, 39, 45, 119, 119, 170, 170, 176, 238, 238, 246, 273, 273, 283, 283, 289, 289, 295, 336, 336, 356, 363, 363, 400, 413, 418, 450]}}, "density_of_states": {"bin_width_cm-1": 25, "percent_of_modes": [0, 1, 3, 7, 7, 10, 10, 6, 5, 4, 4, 12, 10, 10, 4, 5, 2, 0]}, "mean_frequency_cm-1": 230, "mean_frequency_by_element_cm-1": {"W": 161, "Mo": 225, "Te": 147, "Se": 192, "S": 312}, "debye_temperature_of_the_mean_frequency_K": 442, "widest_gap_cm-1": 13, "branch_groups": [{"branches": 20, "range_cm-1": [0, 258], "kinetic_energy_percent": {"Te": 29, "Mo": 26, "Se": 25, "W": 12}}, {"branches": 16, "range_cm-1": [271, 450], "kinetic_energy_percent": {"S": 65, "Mo": 23}}], "zero_point_energy_meV_per_atom": 42.8, "vibrational_free_energy_meV_per_atom": {"50 K": 42, "100 K": 40, "200 K": 26, "298 K": 3, "600 K": -109, "1000 K": -317}, "vibrational_entropy_J_per_K_mol_atoms": {"50 K": 2.1, "100 K": 7.5, "200 K": 18.5, "298 K": 26.9, "600 K": 43.3, "1000 K": 55.8}, "isochoric_heat_capacity_J_per_K_mol_atoms": {"50 K": 4.5, "100 K": 11.7, "200 K": 19.5, "298 K": 22.2, "600 K": 24.2, "1000 K": 24.7}, "isochoric_specific_heat_at_298_K_J_per_g_K": 0.263, "mean_on_site_force_constant_N_per_m": {"W": 376, "Mo": 335, "Te": 186, "Se": 193, "S": 196}, "rms_displacement_along_one_axis_at_298_K_Å": null, "rms_displacement_along_one_axis_at_0_K_Å": null, "rms_displacement_by_axis_at_298_K_Å": null}, "ground_state": {"method": "r²SCAN+rVV10", "program": "dft", "energy_above_hull_meV_per_atom": 58, "magnetic_order": "none"}, "notes_on_the_results": {"notes": ["The zone's boundary is listed only where a wave doubles the cell. The softest mode there has 44% of its kinetic energy on Te, 22% on W, 22% on Mo and 11% on S, and moves the atoms mostly perpendicular to c.", "A mode at Γ or on the zone's boundary is too soft, beside the calculation's noise, to be sure of its frequency or that it's real, so the displacements are unsettled and may be far off, and the sums at 50 to 200 K are less sure than the rest.", "It's calculated as a metal, without LO–TO splitting, so if the real crystal has a gap, the top of each band of modes may be too low.", "The remaining notes are on the crystal's structure and ground state.", "The ground state's bands, in r²SCAN+rVV10, touch or overlap only slightly, and that functional can close a real gap."]}, "run_times": {"this_property": ["r²SCAN+rVV10 single point, 98 runs: from 12 s (12 atoms, 384 k-points) to 2.2 min (24 atoms, 324 k-points) on 16 vCPUs, summing to 1.9 h.", "phonopy, phonon spectrum and thermal properties from given force constants (12 atoms): 1 s on 4 vCPUs (AMD EPYC).", "phonopy, phonon density of states from given force constants (12 atoms): 1 s on 4 vCPUs (AMD EPYC).", "phonopy, phonon dispersion from given force constants (12 atoms): 2 s on 4 vCPUs (AMD EPYC).", "Together these used 31 vCPU-hours."]}}